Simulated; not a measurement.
{"formula": "KAg2SbS4", "space_group": "I-42m", "property": "an insulator's quasiparticle gap, as photoemission measures it", "method": {"name": "G₀W₀, starting from the crystal as relaxed in r²SCAN+rVV10", "program": "dft", "settings": {"start": "r²SCAN"}, "as_run": ["G₀W₀ from r²SCAN, by the DFT code, on the structure that r²SCAN+rVV10 relaxed in the DFT code, with the screening's full dependence on frequency and without spin–orbit coupling or phonons."], "by_quantity": ["band gap, least direct gap: G₀W₀ from r²SCAN"], "in_general": "One step of many-body perturbation theory corrects a starting functional's band edges for screened exchange and correlation. Excitons, phonons and spin–orbit coupling, which usually lower absorption edges, are left out. Started from r²SCAN it averaged 0.1 eV above 24 simple solids' measured gaps, and started from HSE06 0.3, scattering by 0.2. Those tests extrapolated the basis, where this calculation takes the DFT code's correction for it, and their errors needn't hold where compact d or f levels form a band edge. The DFT code calculates the quasiparticle levels. Our own scripts extrapolate them in k-points, apply the DFT code's correction for the incomplete basis, interpolate the corrections onto the crystal's denser bands, and for heavy atoms may estimate spin–orbit coupling from its effect in r²SCAN."}, "notes": ["G₀W₀ from r²SCAN, by the DFT code, on the structure that r²SCAN+rVV10 relaxed in the DFT code, with the screening's full dependence on frequency and without spin–orbit coupling or phonons."], "caution": "Some of these results are doubtful; see the notes after them.", "values": {"band_gap_by_G₀W₀_from_r²SCAN_in_eV": 1.58, "least_direct_gap_by_G₀W₀_from_r²SCAN_in_eV": 2.47, "excess_of_the_least_direct_gap_over_the_band_gap_by_G₀W₀_from_r²SCAN_in_eV": 0.88}, "structure": {"cell": {"a": 6.865, "c": 8.349}, "sites": [["K", "2a", 0, 0, 0], ["Ag", "4d", 0, 0.5, 0.25], ["Sb", "2b", 0, 0, 0.5], ["S", "8i", 0.1996, 0.1996, 0.3409]], "relaxed_in": "r²SCAN+rVV10", "starting_structure": "a measured one from the Crystallography Open Database"}, "notes_on_the_results": {"notes": ["Band gap by G₀W₀: 1.58 eV, indirect, from the zone-boundary point k = (0, 0, 1) to Γ. The least direct gap is 2.47 eV, at the zone-boundary point k = (0, 0, 1). Here k is in the reciprocal axes of the conventional cell.", "In r²SCAN without rVV10, G₀W₀'s two edge states lie 0.62 eV apart. With bare exact exchange in place of r²SCAN's exchange and correlation they would lie 7.4 eV apart, so screening takes back 5.8 eV. The quasiparticles' weights Z are 0.76 at the top and 0.79 at the bottom.", "Convergence: 64 k-points, with the screening and the empty bands cut off at 100 eV, give an unconverged 1.27 eV between the final edge states. Extrapolating the mesh, from 32 and 64 points, changes that by 0.00 eV. The DFT code's own correction for the incomplete basis, taken from two further runs on that finer mesh, one without it and one with it and with the program's own choice of bands and screening cutoff, changes those states' separation by +0.31 eV. The numerical error is about ±0.25 eV, mostly from the basis. That error's share from the basis isn't measured for this crystal, but is taken as 40% of the correction, and at least 0.25 eV.", "The compact d levels of Ag converge very slowly with the basis in GW, so where they form a band edge, the gap rests on the DFT code's correction for that basis, and may be off by a few tenths of an eV. Spin–orbit coupling changes r²SCAN's gap by under 0.02 eV."], "on_the_method": {"caveats": ["The compact d levels of Ag converge very slowly with the basis in GW, so where they form a band edge, the gap rests on the DFT code's correction for that basis, and may be off by a few tenths of an eV.", "The numerical error is about ±0.25 eV, mostly from the basis. That error's share from the basis isn't measured for this crystal, but is taken as 40% of the correction, and at least 0.25 eV."], "uncertainty_of_the_calculation": {"band gap": "0.25 eV"}}}, "run_times": {"this_calculation": ["G₀W₀@r²SCAN quasiparticle energies with their ground state (8 atoms, 32 k-points, 490 bands, 100 eV screening cutoff): 40 s on 4 vCPUs (Intel Xeon).", "G₀W₀@r²SCAN quasiparticle energies with their ground state (8 atoms, 4×4×4 k-mesh, 490 bands, 100 eV screening cutoff): 16 s on 16 vCPUs (AMD EPYC).", "G₀W₀@r²SCAN quasiparticle energies without the basis correction, with their ground state (8 atoms, 4×4×4 k-mesh, 490 bands, 100 eV screening cutoff): 51 s on 4 vCPUs (Intel Xeon).", "G₀W₀@r²SCAN quasiparticle energies with the basis correction, with their ground state (8 atoms, 4×4×4 k-mesh, 292 bands, 100 eV screening cutoff): 53 s on 4 vCPUs (Intel Xeon).", "r²SCAN+rVV10 single point with band energies (8 atoms, 5×5×5 k-mesh, bands at 8 k-points): 13 s on 4 vCPUs (Intel Xeon).", "r²SCAN single point, 2 runs (8 atoms): 14 s (75 k-points) and 22 s (192 k-points) on 4 vCPUs (Intel Xeon).", "r²SCAN single point with band energies, 2 runs (8 atoms, 5×5×5 k-mesh): 11 s (bands at 6 k-points) and 28 s (bands at 66 k-points) on 4 vCPUs (Intel Xeon).", "r²SCAN+SOC single point with band energies (8 atoms, 72 k-points, with a search for the band edges over many further k-points): 51 s on 16 vCPUs (Intel Xeon).", "Together these used 33 vCPU-minutes."]}}